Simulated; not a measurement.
{"formula": "In2Se3", "space_group": "Cc", "property": "Seebeck coefficient against doping and temperature", "of": {"carriers": "holes"}, "method": {"name": "Boltzmann equation at a constant relaxation time, on r²SCAN's bands with spin–orbit coupling and without rVV10", "program": "The DFT code and BoltzTraP2 26.3.1", "known_error": "In our only tests with gaps over 1 eV in r²SCAN, on three oxides and TiCoSb, whose gaps reach 2.2 eV, it fell short of all 14 measured coefficients, typically by a third."}, "notes": ["BoltzTraP2 interpolated the bands from 183 k-points that symmetry leaves distinct, and misses further points near the edges by about 2 meV.", "Each mass is that of one parabolic band with as many holes and the same conductivity or Seebeck coefficient.", "The values without an axis are for grains of all orientations side by side. In so low a symmetry the axes are the conductivity's principal ones, which are found anew at each doping and temperature.", "While one sign of carrier conducts, the coefficient depends on how the relaxation time changes with energy, and not on its length. The second set of values has scattering in proportion to the density of states, which in doped crystals missed measurements by more, nearly always falling short, and sometimes had the wrong sign.", "The highest power factor is sought among the dopings of 10¹⁷ to 10²¹ per cm³ that give the coefficient the carriers' own sign, and leave the Fermi level within 0.5 eV of the gap.", "Doping only moves the Fermi level in the static crystal's bands, which is crude at 10²¹ per cm³. Phonon drag and polarons are left out, and whether the crystal can be so doped or so heated isn't calculated."], "caution": "Some of these results are doubtful; see the notes after them.", "values": {"net_doping_per_cm3": [1e+18, 1e+19, 1e+20, 1e+21], "seebeck_coefficient_microvolt_per_K": {"300 K": [496, 304, 144, 52], "600 K": [625, 428, 242, 96], "900 K": [626, 494, 301, 129]}, "seebeck_coefficient_with_scattering_by_density_of_states_microvolt_per_K": {"300 K": [397, 207, 59, 3], "600 K": [522, 326, 143, 27], "900 K": [-149, 383, 208, 59]}, "seebeck_coefficient_by_axis_microvolt_per_K": {"best conducting": {"300 K": [494, 301, 141, 52], "600 K": [621, 424, 237, 90], "900 K": [652, 485, 291, 116]}, "second": {"300 K": [500, 308, 151, 47], "600 K": [634, 437, 250, 114], "900 K": [588, 518, 327, 169]}, "third": {"300 K": [513, 321, 162, 67], "600 K": [652, 455, 268, 114], "900 K": [498, 521, 329, 154]}}, "conductivity_over_relaxation_time_1e18_per_ohm_m_s": {"300 K": [0.042, 0.41, 3.4, 18], "600 K": [0.027, 0.27, 2.4, 16], "900 K": [0.02, 0.19, 1.9, 14]}, "conductivity_over_relaxation_time_by_axis_1e18_per_ohm_m_s": {"best conducting": {"300 K": [0.1, 0.97, 7.9, 41], "600 K": [0.062, 0.61, 5.6, 36], "900 K": [0.045, 0.43, 4.1, 30]}, "second": {"300 K": [0.018, 0.18, 1.5, 8.2], "600 K": [0.012, 0.12, 1.1, 7.7], "900 K": [0.01, 0.095, 0.92, 7.5]}, "third": {"300 K": [0.0081, 0.079, 0.7, 5.0], "600 K": [0.0062, 0.061, 0.58, 4.6], "900 K": [0.006, 0.051, 0.5, 4.2]}}, "undoped_seebeck_coefficient_microvolt_per_K": {"600 K": -604, "900 K": -436}, "undoped_seebeck_coefficient_with_scattering_by_density_of_states_microvolt_per_K": {"600 K": -835, "900 K": -548}, "undoped_seebeck_coefficient_by_axis_microvolt_per_K": {"best conducting": {"600 K": -344, "900 K": -281}, "second": {"600 K": -758, "900 K": -521}, "third": {"600 K": -823, "900 K": -561}}, "undoped_conductivity_over_relaxation_time_1e18_per_ohm_m_s": {"600 K": 0.00026, "900 K": 0.013}, "undoped_conductivity_over_relaxation_time_by_axis_1e18_per_ohm_m_s": {"best conducting": {"600 K": 0.00032, "900 K": 0.015}, "second": {"600 K": 0.00023, "900 K": 0.012}, "third": {"600 K": 0.00022, "900 K": 0.011}}, "undoped_carriers_of_each_sign_per_cm3": {"600 K": 1400000000000000.0, "900 K": 7.8e+16}, "fermi_level_below_the_valence_band_top_eV": {"300 K": [-0.08, -0.02, 0.06, 0.2], "600 K": [-0.24, -0.12, 0.0, 0.18], "900 K": [-0.44, -0.26, -0.07, 0.15]}, "conductivity_mass_in_electron_masses": {"300 K": [0.67, 0.69, 0.84, 1.6], "600 K": [1.1, 1.1, 1.2, 1.8], "900 K": [1.5, 1.5, 1.5, 2.0]}, "seebeck_mass_in_electron_masses": {"300 K": [1.0, 1.0, 1.2, 1.8], "600 K": [1.4, 1.4, 1.5, 1.7], "900 K": [1.6, 1.6, 1.6, 1.7]}, "highest_power_factor_over_relaxation_time_1e10_W_per_m_K2_s": {"300 K": 7.1, "600 K": 18, "900 K": 25}, "doping_at_that_power_factor_per_cm3": {"300 K": 2e+20, "600 K": 4e+20, "900 K": 6e+20}, "seebeck_coefficient_at_that_power_factor_microvolt_per_K": {"300 K": 122, "600 K": 152, "900 K": 169}, "gap_of_these_bands_eV": 1.0}, "structure": {"cell": {"a": 7.093, "b": 12.275, "c": 7.077, "beta": 109.23}, "sites": [["In", "4a", 0, 0.0847, 0], ["In", "4a", 0.0281, 0.2558, 0.5036], ["Se", "4a", 0.1249, 0.4243, 0.3517], ["Se", "4a", 0.138, 0.2669, 0.8956], ["Se", "4a", 0.1781, 0.0801, 0.3912]], "relaxed_in": "r²SCAN+rVV10", "starting_structure": "a calculated one from the Alexandria database"}, "ground_state": {"method": "r²SCAN+rVV10", "program": "dft", "energy_above_hull_meV_per_atom": 9, "magnetic_order": "none"}, "notes_on_the_results": {"notes": ["The undoped crystal's own electrons and holes change the coefficient by 10 μV/K or more up to 10¹⁸ per cm³ at 900 K, and the second set's often at heavier doping and lower temperature too. Those values hang on the gap, and on giving electrons and holes the same relaxation time. r²SCAN usually makes a gap too narrow. HSE06 gives these bands a gap of 1.43 eV.", "The bands have a gap of 1.00 eV, against a gap of 1.04 eV without spin–orbit coupling.", "Within 0.3 eV of their top, the valence bands have maxima at Γ (one valley) and at Γ (one valley, 0.22 eV lower).", "The undoped values hang on the gap, and the coefficient above all on the assumption that electrons and holes have the same relaxation time. At 600 and 900 K they hold only for a perfect crystal, since a real one's defects can outnumber so few carriers. At 600 K the coefficient can be tens of μV/K off, since the sums count no state over 18 kT from the Fermi level. At 300 K the gap is too wide for the sums to give them.", "The remaining notes are on the crystal's structure and ground state.", "The crystal lies 9 meV per atom above another structure of this formula, one built by analogy with a form of In₂S₃, in space group I4_1/amd.", "At its size, the gap in r²SCAN+rVV10 is typically 20 to 40% too narrow, by our tests, and can be under half the real one."]}, "run_times": {"this_property": ["r²SCAN single point, 2 runs (10 atoms): 14 s (36 k-points) and 36 s (135 k-points) on 4 vCPUs (AMD EPYC).", "r²SCAN single point with band energies, 2 runs (10 atoms, 36 k-points): 15 s (bands at 5 k-points) and 38 s (bands at 64 k-points) on 4 vCPUs (AMD EPYC).", "r²SCAN+SOC single point with band energies, 4 runs (10 atoms, 36 k-points): from 18 s (bands at 5 k-points) to 70 s (bands at 71 k-points) on 16 vCPUs (AMD EPYC), summing to 2.9 min.", "BoltzTraP2, band interpolation and Boltzmann transport (10 atoms, 14 bands, 183 irreducible k-points): 16 s on 4 vCPUs (AMD EPYC).", "BoltzTraP2, band interpolation and search for valleys (10 atoms, 14 bands, 183 irreducible k-points): 10 s on 4 vCPUs (AMD EPYC).", "Together these used 55 vCPU-minutes."]}}